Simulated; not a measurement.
{"formula": "VIrSi", "space_group": "Pnma", "property": "electric field gradients and quadrupole couplings", "method": {"name": "r²SCAN", "program": "dft", "known_error": "These runs use the DFT code's usual PAW data, as the ground state did."}, "notes": ["The gradients are for atoms at rest. Vzz is the tensor's principal value of largest size. A coupling is the size of eQVzz/h, for the isotope's tabulated quadrupole moment Q (Stone, IAEA, INDC(NDS)-0833, 2021).", "Spin–orbit coupling is left out, which can move the gradients at and beside Ir. In our tests it moved some heavy elements' by next to nothing, and Bi's in Bi₂Se₃ by over half.", "The gradients are those of the magnetic state, whose order, uneven filling of the orbitals or slight distortion can give a site a gradient or an asymmetry that the structure's symmetry forbids. Where it makes a site's atoms differ, the largest is given. An NQR line leaves out the hyperfine field of that order, which would split it.", "The remaining notes are on the crystal's structure and ground state.", "r²SCAN can give a metal moments that are too large, or that the real one lacks, and can choose the wrong order.", "r²SCAN's large moments on V made several metals' volumes over 5% too large in our tests."], "caution": "Some of these results are doubtful; see the notes after them.", "values": {"sites": {"V": {"Vzz_1e21_V_per_m2": 2.0, "asymmetry": 0.76, "isotope": "51V", "quadrupole_coupling_size_MHz": 2.52, "highest_NQR_line_MHz": 0.507}, "Ir": {"Vzz_1e21_V_per_m2": -7.28, "asymmetry": 0.76, "Vzz_axis": "at 27° to its shortest bond (to Si)", "isotope": "191Ir", "quadrupole_coupling_size_MHz": 144, "highest_NQR_line_MHz": 78.4}, "Si": {"Vzz_1e21_V_per_m2": 2.7, "asymmetry": 0.33}}}, "structure": {"cell": {"a": 6.127, "b": 3.899, "c": 7.054}, "sites": [["V", "4c", 0.0242, 0.25, 0.177], ["Ir", "4c", 0.1592, 0.25, 0.5554], ["Si", "4c", 0.2732, 0.25, 0.8729]], "relaxed_in": "r²SCAN", "starting_structure": "a calculated one from the Open Quantum Materials Database"}, "ground_state": {"method": "r²SCAN", "program": "dft", "energy_above_hull_meV_per_atom": 0, "magnetic_order": "antiferromagnetic"}, "notes_on_the_results": {"notes": ["By Löwdin's projections in the DFT code, Ir's d orbitals hold 8.09 electrons, and dxy + dx²−y² − (dxz + dyz)/2 − dz² is +0.01, with z along the axis of Vzz. These counts move charge from anions to cations, so they compare only between sites with like neighbours, and to about 0.03 electron. A positive imbalance makes Vzz more positive, but uneven p orbitals, which aren't counted, often outweigh it.", "The gradient at Ir is less sure than the known error says.", "At V and Si, a coarser mesh of k-points may change the gradient by up to a quarter, or by 0.04 × 10²¹ V/m² where it is small."]}, "run_times": {"this_property": ["r²SCAN single point with electric field gradients (12 atoms, 1,120 k-points, spin-polarised): 82 s on 16 vCPUs (Intel Xeon).", "r²SCAN single point with electric field gradients on a coarser k-mesh as a check (12 atoms, 540 k-points, spin-polarised): 2.1 min on 4 vCPUs (Intel Xeon).", "r²SCAN single point (12 atoms, 540 k-points, spin-polarised): 62 s on 16 vCPUs (AMD EPYC).", "Together these used 47 vCPU-minutes."]}}